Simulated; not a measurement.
{"formula": "Be2GeSiP4", "space_group": "I-4", "property": "elastic stiffness", "method": {"name": "r²SCAN, from the stresses under strains of about 1% with the atoms relaxed, at 0 K", "program": "dft", "known_error": "In our tests of r²SCAN on semiconductors and insulators without moments, the bulk modulus was typically 6% from the measured one (167 crystals), and the shear modulus 4%, mostly too high (57)."}, "notes": ["The constants are the independent ones, in Voigt's notation, with x along a and y in the plane of a and b.", "The first three moduli are a polycrystal's, as Hill's means of Reuss's and Voigt's bounds, and they give the sound speeds and the Debye temperature. The hydrostatic bulk modulus is a single crystal's, in the limit of zero pressure. The minimum conductivity is Cahill's estimate of what vibrations alone would carry in the same solid fully disordered, at high temperature, and isn't the crystal's.", "An elastically stable crystal can still have unstable vibrations."], "values": {"bulk_modulus_GPa": 95.3, "shear_modulus_GPa": 73.5, "young_modulus_GPa": 175, "poisson_ratio": 0.19, "elastically_stable": true, "elastic_constants_GPa": {"C11": 169, "C12": 57.5, "C13": 58.5, "C33": 172, "C44": 88.6, "C66": 88.1, "C16": 0.3}, "density_g_per_cm3": 2.95, "hydrostatic_bulk_modulus_GPa": 95.3, "bulk_modulus_bounds_GPa": [95.3, 95.3], "shear_modulus_bounds_GPa": [71.7, 75.4], "universal_anisotropy_index": 0.26, "bulk_over_shear_modulus": 1.3, "young_moduli_along_x_y_z_GPa": [139, 139, 142], "linear_compressibilities_along_x_y_z_per_TPa": [3.54, 3.54, 3.41], "longitudinal_sound_speed_km_per_s": 8.1, "transverse_sound_speed_km_per_s": 4.99, "mean_sound_speed_km_per_s": 5.51, "debye_temperature_K": 637, "minimum_lattice_thermal_conductivity_W_per_m_K": 1.5}, "structure": {"cell": {"a": 5.151, "c": 10.295}, "sites": [["Be", "2a", 0, 0, 0], ["Be", "2c", 0, 0.5, 0.25], ["Ge", "2b", 0, 0, 0.5], ["Si", "2d", 0, 0.5, 0.75], ["P", "8g", 0.2306, 0.2437, 0.1274]], "relaxed_in": "r²SCAN", "starting_structure": "a calculated one from the Open Quantum Materials Database"}, "ground_state": {"method": "r²SCAN", "program": "dft", "energy_above_hull_meV_per_atom": 0, "magnetic_order": "none"}, "notes_on_the_results": {"notes": ["The remaining notes are on the crystal's structure and ground state.", "At its size, the gap in r²SCAN is typically 20 to 40% too narrow, by our tests, and can be under half the real one."]}, "run_times": {"this_property": ["r²SCAN relaxation in a fixed cell for the elastic constants, 2 runs (8 atoms, 128 k-points, 4 steps): 34 to 36 s each on 4 vCPUs (Intel Xeon).", "r²SCAN relaxation in a fixed cell for the elastic constants, 2 runs (8 atoms, 128 k-points): 10 s (4 steps) and 12 s (5 steps) on 16 vCPUs (AMD EPYC).", "Together these used 11 vCPU-minutes."]}}